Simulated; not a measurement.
{"formula": "VS3", "space_group": "P2_1/m", "property": "band gap", "method": {"name": "HSE06, without phonons or spin–orbit coupling", "program": "dft", "known_error": "In our tests HSE06 left no gap in two magnets that are measured to have one of about 1 eV or more."}, "notes": ["The calculation keeps the crystal's symmetry, so it could miss a gap that needs orbitals or charges to order, or atoms to pair.", "The remaining notes are on the crystal's structure and ground state.", "Without a U, r²SCAN+rVV10 can turn an insulating sulfide or selenide with moments into a metal, as r²SCAN did GaV₄S₈ in our tests, though most such metals had no gap in HSE06 either."], "caution": "The crystal's structure or ground state is in some doubt; see the notes after the results.", "values": {"band_gap_eV": 0.0, "sizes_of_the_largest_moments_within_atomic_spheres_μB": {"V": 1.17, "S": 0.24}}, "structure": {"cell": {"a": 9.308, "b": 3.217, "c": 14.478, "beta": 108.67}, "sites": [["V", "2e", 0.1438, 0.25, 0.1162], ["V", "2e", 0.1802, 0.25, 0.7912], ["V", "2e", 0.8003, 0.25, 0.4621], ["S", "2e", 0.0211, 0.25, 0.2455], ["S", "2e", 0.056, 0.25, 0.5909], ["S", "2e", 0.0552, 0.25, 0.9342], ["S", "2e", 0.2559, 0.25, 0.4303], ["S", "2e", 0.4014, 0.25, 0.5701], ["S", "2e", 0.6775, 0.25, 0.0978], ["S", "2e", 0.6753, 0.25, 0.9053], ["S", "2e", 0.6916, 0.25, 0.2796], ["S", "2e", 0.7028, 0.25, 0.7705]], "relaxed_in": "r²SCAN+rVV10", "starting_structure": "a guess, made by putting other elements into another crystal's structure, and relaxing or resizing it with learned potentials"}, "ground_state": {"method": "r²SCAN+rVV10", "program": "dft", "energy_above_hull_meV_per_atom": 88, "band_gap_eV": 0.0, "magnetic_order": "ferrimagnetic", "kind_of_order_is_decided_in_this_method": false}, "notes_on_the_results": {"notes": ["The bands touch, cross or nearly do, so any gap is under 0.05 eV.", "The band edges aren't followed once the gap has closed, so how far the bands overlap or have crossed is unknown.", "It isn't counted as a half-metal in HSE06: the majority spin has a gap of 0.78 eV, but the Fermi level lies at or beyond its lower edge.", "The remaining notes are on the crystal's structure and ground state.", "Another structure of this formula, one built by analogy with a form of NbS₃, in space group P2_1/m too but with its atoms arranged differently, lies 64 meV per atom below the crystal.", "DFT often gives a metal weak moments that the real one lacks, so this one's may not be real.", "In its magnetic order, a distortion shifts atoms by up to 0.01 Å, which is averaged out in the structure that is given."]}, "run_times": {"this_property": ["HSE06 single point with band energies, 2 runs (48 atoms, 8 k-points, spin-polarised): 2.6 min (bands at 7 k-points) and 3.4 min (bands at 6 k-points) on 32 vCPUs (AMD EPYC).", "PBEsol+U single point, 8 runs (48 atoms, 6 k-points, spin-polarised): 11 to 31 s each on 16 vCPUs (AMD EPYC), summing to 2.7 min.", "PBEsol+U search for the lowest filling of the orbitals (48 atoms, 6 k-points, spin-polarised, light settings): 9.2 min on 16 vCPUs (AMD EPYC).", "HSE06 single point, with its SCF unconverged, 2 runs (48 atoms, 8 k-points, spin-polarised): 4.0 to 7.5 min each on 32 vCPUs (AMD EPYC).", "Together these used 13 vCPU-hours."]}}